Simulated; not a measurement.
{"material": "amorphous Sn₀.₈Hf₀.₂O₁.₂₂N₀.₅₂ on GaN", "family": "amorphous insulators on GaN and silicon carbide", "design": {"channel": "GaN", "host": "Sn", "guest": "Hf", "share": 0.2, "nitrogen": 0.3}, "what": "one cell of amorphous Sn₀.₈Hf₀.₂O₁.₂₂N₀.₅₂", "formula": "Hf8Sn32N20O50", "method": "Quenched from the melt with the learned potential PET-MAD, which also gave the vibrations, and relaxed with its cell in r²SCAN (our DFT code). The gap with vibrations is from one snapshot, so its difference from the gap at rest is noisy. A gap is at Γ. It passes over one filled level for every 20 anions, and up to as many empty ones that are spread over fewer than ten atoms. The optical permittivity is from r²SCAN in VASP.", "check_against_measurements": {"summary": "Barriers for holes were compared with 18 photoemission values from three groups, mostly of simple oxides on GaN. A change of insulator within one group's values was 0.63 eV off, against 1.03 eV for predicting no change, but among the metal oxides alone it was hardly better than predicting no change. Barriers for electrons failed the same check (1.6 eV off, no better than no change), and oxynitrides, the interface's own dipole and the other properties are unchecked.", "properties": {"barrier for holes": {"bar": "missed, with an error in a change of 0.63 eV, where 0.5 was allowed and predicting no change gives 1.03", "least_change_taken_as_resolved": "0.65 eV"}}, "failed": {"barrier for electrons": "an error in a change of 1.63 eV, against a bar of 0.50 and 1.60 for predicting no change"}}, "caveats": ["By our own rule, a cell is partly crystallised if its cations' strongest Bragg peak is over half a perfect crystal's. Glassy ones have 0.15 to 0.4 of it, and some lie between.", "The hybrid's gaps of these glasses can miss those of real films by about 2 eV either way. Silica's is 9.9 eV against a measured 8.9 (Afanas'ev and Stesmans, 2000), and MgO's barriers on GaN are 2.3 eV for holes and 0.1 for electrons, against a measured 1.2 and 2.8 (Supardan and colleagues, 2019)."], "caution": "Some of these results are doubtful; see the notes after them.", "quench_ps": 13.8, "partly_crystallised": false, "density_g_cm3": 6.484, "optical_permittivity_zz": 8.361, "gap_ev": {"r2scan": 2.65, "hse06": 3.436, "dielectric_dependent_pbe0": 3.155, "dielectric_dependent_pbe0_with_vibrations": 3.022}, "cations": {"Hf": {"anions_around": 6.375, "median_bond_angstrom": 2.14}, "Sn": {"anions_around": 5.031, "median_bond_angstrom": 2.089}}, "largest_force_left_ev_angstrom": 0.046, "structure_from_learned_potential": {"lattice_angstrom": [[11.788, 0.0, 0.0], [0.0, 11.788, 0.0], [0.0, 0.0, 11.788]], "sites_fractional": [["O", 0.4827, 0.5513, 0.3724], ["Hf", 0.1682, 0.0334, 0.2415], ["O", 0.6159, 0.1161, 0.765], ["N", 0.4198, 0.1414, 0.1991], ["Sn", 0.8916, 0.9544, 0.3426], ["O", 0.468, 0.913, 0.7777], ["Sn", 0.8522, 0.6939, 0.1301], ["N", 0.3051, 0.9287, 0.1818], ["O", 0.9754, 0.2813, 0.6459], ["Sn", 0.586, 0.6619, 0.2669], ["O", 0.3762, 0.1418, 0.7634], ["Sn", 0.6942, 0.9202, 0.1103], ["O", 0.2428, 0.3033, 0.994], ["Sn", 0.7796, 0.6195, 0.828], ["O", 0.1948, 0.2845, 0.5181], ["O", 0.17, 0.6636, 0.7131], ["O", 0.8973, 0.7817, 0.2804], ["Sn", 0.1137, 0.3838, 0.7203], ["Hf", 0.9902, 0.2397, 0.2352], ["O", 0.2136, 0.6886, 0.2121], ["O", 0.6997, 0.0795, 0.0181], ["Hf", 0.8194, 0.4158, 0.3491], ["Sn", 0.4987, 0.4027, 0.2949], ["O", 0.6524, 0.3563, 0.3475], ["Sn", 0.3298, 0.5721, 0.6662], ["O", 0.5258, 0.9559, 0.3326], ["N", 0.3123, 0.1646, 0.2414], ["N", 0.1659, 0.228, 0.7936], ["Sn", 0.5486, 0.7656, 0.7005], ["Sn", 0.8014, 0.2133, 0.0612], ["O", 0.8114, 0.5293, 0.4795], ["N", 0.9857, 0.3482, 0.3856], ["Sn", 0.3061, 0.8494, 0.8195], ["N", 0.6765, 0.3109, 0.9982], ["O", 0.9103, 0.0931, 0.1411], ["Sn", 0.0875, 0.6484, 0.8614], ["O", 0.3029, 0.7796, 0.4335], ["Sn", 0.3356, 0.2921, 0.8454], ["N", 0.9356, 0.278, 0.9684], ["Sn", 0.6596, 0.4749, 0.026], ["O", 0.0343, 0.0417, 0.9082], ["Sn", 0.9585, 0.445, 0.0129], ["Sn", 0.1335, 0.4365, 0.4427], ["N", 0.0387, 0.4897, 0.599], ["O", 0.0465, 0.5933, 0.381], ["O", 0.0897, 0.9185, 0.1229], ["N", 0.8359, 0.8479, 0.0356], ["Sn", 0.2198, 0.8099, 0.0847], ["Sn", 0.0869, 0.1976, 0.9484], ["O", 0.1224, 0.1707, 0.1241], ["N", 0.2818, 0.4309, 0.7502], ["O", 0.7367, 0.9733, 0.2689], ["O", 0.9132, 0.1264, 0.3724], ["Sn", 0.8689, 0.4242, 0.6106], ["O", 0.6634, 0.73, 0.3999], ["O", 0.4388, 0.1431, 0.9709], ["O", 0.3596, 0.103, 0.5634], ["N", 0.4804, 0.2264, 0.1684], ["O", 0.4586, 0.2804, 0.4157], ["O", 0.1017, 0.0708, 0.5641], ["N", 0.8156, 0.5578, 0.0057], ["O", 0.0156, 0.6343, 0.0836], ["O", 0.6816, 0.7406, 0.1516], ["Sn", 0.3097, 0.1846, 0.4235], ["O", 0.8332, 0.3078, 0.2058], ["O", 0.7908, 0.3075, 0.5026], ["Sn", 0.3197, 0.6215, 0.3538], ["Sn", 0.6483, 0.9296, 0.441], ["Sn", 0.9563, 0.965, 0.0308], ["N", 0.241, 0.4622, 0.2897], ["O", 0.5076, 0.5729, 0.6598], ["O", 0.0618, 0.9449, 0.3501], ["O", 0.1269, 0.1813, 0.3349], ["O", 0.6087, 0.5575, 0.8872], ["O", 0.6096, 0.0911, 0.5204], ["Hf", 0.833, 0.6934, 0.4175], ["Sn", 0.2258, 0.1043, 0.6824], ["Sn", 0.8611, 0.8557, 0.6702], ["Sn", 0.6247, 0.257, 0.4906], ["O", 0.0553, 0.4786, 0.871], ["N", 0.4208, 0.3257, 0.1642], ["O", 0.5476, 0.8897, 0.5781], ["O", 0.3828, 0.7248, 0.7285], ["N", 0.0598, 0.4013, 0.1518], ["N", 0.7144, 0.7526, 0.7355], ["O", 0.5021, 0.3351, 0.854], ["O", 0.9252, 0.7146, 0.5637], ["N", 0.2154, 0.7361, 0.9305], ["Sn", 0.0983, 0.5609, 0.2187], ["Hf", 0.5866, 0.1859, 0.9129], ["Hf", 0.2393, 0.3169, 0.1646], ["Sn", 0.3823, 0.8809, 0.3285], ["N", 0.7632, 0.47, 0.737], ["O", 0.5868, 0.5145, 0.1761], ["O", 0.5378, 0.9025, 0.0612], ["O", 0.2636, 0.0009, 0.3964], ["N", 0.8095, 0.8847, 0.4821], ["O", 0.9346, 0.6967, 0.8197], ["Sn", 0.0884, 0.6597, 0.5579], ["Hf", 0.5876, 0.4457, 0.7409], ["N", 0.247, 0.5684, 0.5099], ["O", 0.2253, 0.9356, 0.6984], ["Hf", 0.5013, 0.0479, 0.6682], ["Sn", 0.1537, 0.8996, 0.502], ["Sn", 0.4134, 0.0092, 0.0664], ["Sn", 0.0143, 0.2038, 0.4927], ["O", 0.2961, 0.9408, 0.9626], ["O", 0.8212, 0.5731, 0.2664], ["O", 0.432, 0.728, 0.2541], ["O", 0.5717, 0.3272, 0.6282]]}, "structure_after_r2scan": {"lattice_angstrom": [[12.038, 0.192, 0.152], [0.192, 11.476, -0.077], [0.152, -0.077, 11.697]], "sites_fractional": [["O", 0.4781, 0.5574, 0.3876], ["Hf", 0.1666, 0.0315, 0.2243], ["O", 0.6144, 0.1015, 0.7738], ["N", 0.4218, 0.1132, 0.2127], ["Sn", 0.8885, 0.9661, 0.3364], ["O", 0.46, 0.9102, 0.7754], ["Sn", 0.8482, 0.6991, 0.1333], ["N", 0.291, 0.904, 0.1488], ["O", 0.9775, 0.2788, 0.6512], ["Sn", 0.5755, 0.677, 0.282], ["O", 0.3839, 0.1575, 0.7492], ["Sn", 0.6705, 0.9213, 0.115], ["O", 0.2722, 0.3469, 0.0043], ["Sn", 0.7828, 0.6357, 0.8368], ["O", 0.1785, 0.2925, 0.5414], ["O", 0.1687, 0.6764, 0.713], ["O", 0.895, 0.7936, 0.2754], ["Sn", 0.1217, 0.3762, 0.7099], ["Hf", 0.9941, 0.2466, 0.2204], ["O", 0.195, 0.6884, 0.2318], ["O", 0.691, 0.0835, 0.028], ["Hf", 0.825, 0.4179, 0.3556], ["Sn", 0.5157, 0.4021, 0.314], ["O", 0.6678, 0.3504, 0.3566], ["Sn", 0.3365, 0.5648, 0.659], ["O", 0.5358, 0.8725, 0.3185], ["N", 0.3153, 0.1351, 0.1719], ["N", 0.1723, 0.2236, 0.8012], ["Sn", 0.5482, 0.7606, 0.7018], ["Sn", 0.7936, 0.2144, 0.0696], ["O", 0.8169, 0.535, 0.4881], ["N", 0.9899, 0.3528, 0.384], ["Sn", 0.2952, 0.8472, 0.8124], ["N", 0.6754, 0.3181, 0.0023], ["O", 0.9051, 0.0896, 0.1471], ["Sn", 0.0852, 0.6503, 0.8596], ["O", 0.3141, 0.7794, 0.4222], ["Sn", 0.3415, 0.2977, 0.8542], ["N", 0.9316, 0.2672, 0.9769], ["Sn", 0.6657, 0.4876, 0.0386], ["O", 0.007, 0.021, 0.8921], ["Sn", 0.9593, 0.4391, 0.0046], ["Sn", 0.1315, 0.4379, 0.4462], ["N", 0.0389, 0.4955, 0.6032], ["O", 0.0324, 0.6117, 0.3915], ["O", 0.0749, 0.9205, 0.1127], ["N", 0.8144, 0.8472, 0.0345], ["Sn", 0.183, 0.7824, 0.0907], ["Sn", 0.0707, 0.1712, 0.9309], ["O", 0.1214, 0.1687, 0.0982], ["N", 0.2824, 0.427, 0.7455], ["O", 0.7242, 0.9799, 0.274], ["O", 0.9165, 0.1358, 0.3727], ["Sn", 0.8748, 0.429, 0.6204], ["O", 0.6789, 0.7207, 0.4056], ["O", 0.4368, 0.1586, 0.9693], ["O", 0.3649, 0.0787, 0.5583], ["N", 0.4791, 0.2038, 0.2241], ["O", 0.4829, 0.304, 0.4578], ["O", 0.1142, 0.0706, 0.5547], ["N", 0.822, 0.5618, 0.0112], ["O", 0.0247, 0.6634, 0.0906], ["O", 0.6738, 0.7384, 0.1567], ["Sn", 0.3366, 0.1981, 0.4304], ["O", 0.8352, 0.3172, 0.2055], ["O", 0.8035, 0.3084, 0.5108], ["Sn", 0.315, 0.6141, 0.3494], ["Sn", 0.6496, 0.917, 0.4346], ["Sn", 0.9374, 0.9562, 0.0275], ["N", 0.2277, 0.462, 0.2909], ["O", 0.5146, 0.5629, 0.6617], ["O", 0.0601, 0.9502, 0.3423], ["O", 0.13, 0.1907, 0.3061], ["O", 0.6158, 0.5722, 0.8998], ["O", 0.6095, 0.0854, 0.5147], ["Hf", 0.8503, 0.6963, 0.4212], ["Sn", 0.2361, 0.1001, 0.679], ["Sn", 0.8478, 0.8737, 0.6671], ["Sn", 0.6426, 0.2559, 0.5041], ["O", 0.0549, 0.4763, 0.8637], ["N", 0.4218, 0.3058, 0.2077], ["O", 0.553, 0.8827, 0.5762], ["O", 0.383, 0.7191, 0.7242], ["N", 0.0565, 0.4061, 0.1457], ["N", 0.7115, 0.7624, 0.7372], ["O", 0.5042, 0.3452, 0.8609], ["O", 0.9301, 0.7278, 0.5724], ["N", 0.2128, 0.7361, 0.9278], ["Sn", 0.0812, 0.5618, 0.2277], ["Hf", 0.5864, 0.1887, 0.9166], ["Hf", 0.2453, 0.3084, 0.1618], ["Sn", 0.3757, 0.8709, 0.2929], ["N", 0.7728, 0.4787, 0.751], ["O", 0.5985, 0.515, 0.1968], ["O", 0.521, 0.9166, 0.0522], ["O", 0.2645, 0.9928, 0.3683], ["N", 0.8113, 0.8903, 0.4787], ["O", 0.9342, 0.7102, 0.831], ["Sn", 0.0903, 0.6704, 0.5622], ["Hf", 0.6001, 0.4495, 0.7562], ["N", 0.2436, 0.5701, 0.5099], ["O", 0.2243, 0.9278, 0.6825], ["Hf", 0.5046, 0.044, 0.6679], ["Sn", 0.1634, 0.8993, 0.4838], ["Sn", 0.3809, 0.0111, 0.0368], ["Sn", 0.0194, 0.205, 0.4914], ["O", 0.2707, 0.9881, 0.9153], ["O", 0.8471, 0.5739, 0.2686], ["O", 0.4185, 0.7005, 0.2296], ["O", 0.6128, 0.3144, 0.6574]]}, "notes_on_the_results": {"known_limit": "Against 12 measured cases on GaN and SiC, ten of this method's conduction edges were within about 0.8 eV, as often high as low. MgO's was about 3 eV too low, and that of an oxide of Al and Ti 1.5 eV too high. So a change in the barrier for electrons between insulators was no better than predicting none. "}, "run_times": ["r²SCAN and HSE06 on the channel's crystal in our DFT code (4 atoms): 11 s on 16 vCPUs (Intel Xeon).", "melt, quench and vibrations of the glass with PET-MAD, 6 runs (110 atoms): 2,010 to 2,147 s each on 4 vCPUs (AMD EPYC).", "r²SCAN relaxation of the glass in our DFT code, 6 runs (110 atoms): 217 to 1,774 s each on 16 vCPUs (AMD EPYC, Intel Xeon).", "levels of the glass in our DFT code, once with HSE06 and twice with dielectric-dependent PBE0, 6 runs (110 atoms): 431 to 950 s each on 16 vCPUs (AMD EPYC, Intel Xeon).", "melt and quench of the insulator on the channel with PET-MAD, 10 runs (299 atoms): 1,138 to 5,496 s each on 16 vCPUs (AMD EPYC, Intel Xeon).", "r²SCAN relaxation of the stack in our DFT code, 10 runs (389 atoms): 470 to 986 s each on 16 vCPUs (AMD EPYC, Intel Xeon)."]}